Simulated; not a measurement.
{"formula": "LiNH2", "space_group": "I-4", "property": "lattice thermal conductivity", "of": {"temperature_K": 300}, "method": {"name": "the phonons' Boltzmann equation with three-phonon, four-phonon and isotope scattering, and wave-like tunnelling between branches, on forces from r²SCAN", "program": "The DFT code, phono3py 4.13 and FourPhonon 1.3, with our own scripts for the force constants", "known_error": "In our tests near 300 K, some in PBEsol, crystals that were too anharmonic for this method or had imaginary modes came out at 0.3 to 4 times the measured value."}, "notes": ["An element's sites are numbered in the order in which the structure lists them.", "Wavevectors q are in the reciprocal axes of the conventional cell.", "The remaining notes are on the crystal's structure and ground state.", "The gap in r²SCAN is typically 20 to 30% too narrow, by our tests."], "caution": "Some of these results are doubtful; see the notes after them.", "values": {"conductivity_W_per_m_K": null}, "structure": {"cell": {"a": 4.942, "c": 10.257}, "sites": [["Li", "2a", 0, 0, 0], ["Li", "2c", 0, 0.5, 0.25], ["Li", "4e", 0, 0, 0.2435], ["N", "8g", 0.2309, 0.255, 0.1341], ["H", "8g", 0.0836, 0.3325, 0.6248], ["H", "8g", 0.1099, 0.7292, 0.4412]], "relaxed_in": "r²SCAN", "starting_structure": "a measured one, of the deuterated compound, from the Crystallography Open Database"}, "ground_state": {"method": "r²SCAN", "program": "dft", "energy_above_hull_meV_per_atom": 0, "magnetic_order": "none"}, "notes_on_the_results": {"notes": ["The conductivity isn't settled, since the calculation gives its phonons a mean width of 97.5% of their frequencies, counting none as over 100%, which is too wide for the method, whose limit is 8%. That width may be the method's error, since the crystal has stiff bonds, with phonons up to 3505 cm⁻¹, and where such bonds swing, as in a molecular ion, this method can overstate four-phonon scattering. Without four-phonon scattering, whose calculated rates are unsure once they are so high, the mean width would be 6.9%. The fitted force constants give no imaginary phonon.", "The solution itself came to 2.51 W/(m K), as a mean over directions. That and the figures below may be far off, and count as no values. In our tests, crystals that were too anharmonic mostly came out at 0.4 to 0.9 times their measured conductivities, but CuI at 4 times. The force constants were fitted to the forces in 86 randomly displaced supercells, with Born charges found by perturbation theory with r²SCAN.", "By direction, the solution came to 2.75 W/(m K) in the plane of a and b, and 2.03 along c.", "The heat capacity is 2.96 MJ/(m³ K). In displacements as large as classical thermal motion's, the cubic forces are 23% of the harmonic ones. The strongest bonds set that figure, which says little of a loosely held atom. Over all the modes, most of which carry little heat, the phonons' widths are on average 97.5% of their frequencies, and would be 6.9% without four-phonon scattering. Four-phonon collisions make 95% of the scattering of those that carry the heat.", "Half of the heat is carried by phonons below 68 cm⁻¹, and nine tenths below 205, in a spectrum that reaches 3505 and whose widest gap runs from 1586 to 3427. Half is carried by free paths of over 0.58 nm, in modes that hold 0.52% of the heat capacity. Half is carried by phonons that are faster than 3.6 km/s, and half by those that live longer than 0.11 ps. These medians follow whichever modes still carry the heat, so more scattering can raise them.", "By frequency, in steps of 50 cm⁻¹ from zero, the shares of the heat are 31, 46, 10, 3, 4, 1, 0 and 1%, with 5% above 400. By branch, counted from the lowest at each wavevector, the first 6 carry 31, 27, 28, 1, 2 and 1%, and the other 42 together 10%.", "These are the 8 modes with the largest shares of the heat on this mesh of 486 wavevectors, each with its number of equivalent wavevectors, its frequency, speed and lifetime, and their joint share: branch 3 at q = (1/9, 0, 0), ×4, 47 cm⁻¹, 6.0 km/s, 0.32 ps, 7.0%; branch 1 at q = (1/9, 0, 0), ×4, 26 cm⁻¹, 3.6 km/s, 0.79 ps, 6.0%; branch 3 at q = (1/9, 0, 1/3), ×8, 81 cm⁻¹, 5.7 km/s, 0.12 ps, 5.4%; branch 3 at q = (1/9, 1/9, 0), ×4, 68 cm⁻¹, 6.1 km/s, 0.21 ps, 4.3%; branch 2 at q = (1/9, 0, 0), ×4, 32 cm⁻¹, 4.1 km/s, 0.41 ps, 4.3%; branch 1 at q = (1/9, 1/9, 0), ×4, 38 cm⁻¹, 3.6 km/s, 0.55 ps, 4.0%; branch 1 at q = (1/9, 1/9, 1/3), ×8, 52 cm⁻¹, 3.4 km/s, 0.27 ps, 3.7%; branch 1 at q = (1/9, 0, 1/3), ×8, 42 cm⁻¹, 3.2 km/s, 0.24 ps, 3.5%. The modes nearest Γ also stand for the longer waves that the mesh misses, so their shares, and those of the lowest frequencies, depend on the mesh. The four-phonon rates are sampled at random, so the lifetime and share of a mode that is scattered mostly that way can be far off.", "It would be 62% higher without four-phonon scattering, the same with one isotope of each element, and the same by relaxation times. Tunnelling between modes gives 97% of it, or 2.4 W/(m K), which is left out of the shares of the heat above. In grains of 100 nm, whose walls scatter every phonon, it is 2.51 W/(m K), or 100% as much. That includes 2.4 W/(m K) of tunnelling, which was calculated again with the walls' scattering added to the modes' widths. Of the heat in those grains, tunnelling aside, half is carried below 68 cm⁻¹ and nine tenths below 206, and the lowest three branches carry 85%. With tunnelling, the conductivity within such a grain is 2.75 W/(m K) along a, 2.75 along b and 2.03 along c. Tunnelling isn't calculated again for the mean values without four-phonon scattering and with one isotope of each element, but is held at 2.4 W/(m K).", "By the fitted force constants, the lowest optical mode at Γ is 126 cm⁻¹, with 47% of its kinetic energy on H (31% on H1 and 17% on H2), 34% on N and 19% on Li (17% on Li3); and the lowest mode of the waves that double the cell, at the zone-boundary point q = (0, 0, 1), is 86 cm⁻¹, moving the atoms mostly perpendicular to c, with 54% of its kinetic energy on N, 32% on Li (21% on Li3) and 14% on H. A mode can be low because its atoms are heavy, so these shares needn't show which atom is held most loosely.", "At 300 K its phonons are strongly damped. Heat then also shifts their frequencies, which is left out, and can change the value by a third or more. The widths and the four-phonon share may be too high, and the conductivity too low, since the crystal has stiff bonds, with phonons up to 3505 cm⁻¹, and where such bonds swing, as in a molecular ion, this method can overstate four-phonon scattering. Hydrogen's zero-point motion is large, and its effect on the force constants is left out. In our test, r²SCAN gave LiH 1.5 times its measured conductivity, and NaH 3 times a pressed pellet's.", "A separate calculation of its harmonic spectrum, by frozen waves, found no imaginary mode at its own wavevectors.", "The remaining notes are on the crystal's structure and ground state.", "Only estimates put some other structures of this formula higher, so one may still be lower. They rest partly on a stored DFT result in the DFT code's r²SCAN+rVV10, shifted by a fit to the scale of the DFT code's r²SCAN, and partly on structures that a learned potential relaxed, and DFT didn't."]}, "run_times": {"this_property": ["Drawing of randomly displaced supercells: 2 s on 4 vCPUs (AMD EPYC).", "r²SCAN single point, 50 runs: from 4 s to 8 s (both of those: 80 atoms, 2×2×2 k-mesh) on 16 vCPUs (AMD EPYC), summing to 5.1 min.", "r²SCAN single point, 40 runs: from 6 s (48 atoms, 2×2×2 k-mesh) to 14 s (64 atoms, 2×2×2 k-mesh) on 4 vCPUs, summing to 6.5 min.", "r²SCAN DFPT permittivity and Born charges with their ground state (16 atoms, 75 k-points, further k-points of its own for the field's response): 8 s on 16 vCPUs (AMD EPYC).", "phono3py and FourPhonon, phonon Boltzmann transport with three-phonon scattering and randomly sampled four-phonon processes, after a fit of force constants to given forces (16 atoms, 486 three-phonon q-points): 6.7 min on 16 vCPUs (AMD EPYC).", "Together these used 3.6 vCPU-hours."]}}